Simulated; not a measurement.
{"formula": "C8H7BrO", "space_group": "Cc", "property": "lattice thermal conductivity", "of": {"temperature_K": 600}, "method": {"name": "the phonons' Boltzmann equation with three-phonon, four-phonon and isotope scattering, and wave-like tunnelling between branches, on forces from r²SCAN+rVV10", "program": "The DFT code, phono3py 4.13 and FourPhonon 1.3, with our own scripts for the force constants", "known_error": "In our tests near 300 K, some in PBEsol, crystals that were too anharmonic for this method or had imaginary modes came out at 0.3 to 4 times the measured value."}, "notes": ["Wavevectors q are in the reciprocal axes of the conventional cell.", "The remaining notes are on the crystal's structure and ground state.", "In a crystal of molecules, the gap in r²SCAN+rVV10 was typically 35 to 45% narrower than by G₀W₀ in our tests."], "caution": "Some of these results are doubtful; see the notes after them.", "values": {"conductivity_W_per_m_K": null}, "structure": {"cell": {"a": 18.412, "b": 6.743, "c": 5.795, "beta": 95.91}, "sites": [["C", "4a", 0, 0.1784, 0], ["C", "4a", 0.0335, 0.3209, 0.5731], ["C", "4a", 0.0723, 0.1932, 0.9543], ["C", "4a", 0.0898, 0.2627, 0.7397], ["C", "4a", 0.1667, 0.2711, 0.6826], ["C", "4a", 0.226, 0.2254, 0.8719], ["C", "4a", 0.4452, 0.2629, 0.3315], ["C", "4a", 0.4611, 0.1904, 0.1175], ["H", "4a", 0.0476, 0.3758, 0.4079], ["H", "4a", 0.1147, 0.1517, 0.0891], ["H", "4a", 0.2263, 0.0659, 0.909], ["H", "4a", 0.2175, 0.3027, 1.0321], ["H", "4a", 0.2787, 0.2663, 0.8172], ["H", "4a", 0.4175, 0.1447, -0.0116], ["H", "4a", 0.4864, 0.3776, 0.6651], ["O", "4a", 0.1804, 0.3091, 0.4847], ["Br", "4a", 0.3468, 0.2813, 0.398]], "relaxed_in": "r²SCAN+rVV10", "starting_structure": "a measured one from the Crystallography Open Database"}, "ground_state": {"method": "r²SCAN+rVV10", "program": "dft", "energy_above_hull_meV_per_atom": 197, "magnetic_order": "none"}, "notes_on_the_results": {"notes": ["The conductivity isn't settled, since the calculation gives its phonons a mean width of 53.7% of their frequencies, counting none as over 100%, which is too wide for the method, whose limit is 8%. That width may be the method's error, since the crystal has stiff bonds, with phonons up to 3202 cm⁻¹, and where such bonds swing, as in a molecular ion, this method can overstate four-phonon scattering. Without four-phonon scattering, whose calculated rates are unsure once they are so high, the mean width would be 7.7%. The fitted force constants give no imaginary phonon.", "Much of the heat would pass by tunnelling between modes, which this method overestimates in a crystal of weakly bound layers, chains or molecules. The solution itself came to 4.57 W/(m K), as a mean over directions. That and the figures below may be far off, and count as no values. In our tests, crystals that were too anharmonic mostly came out at 0.4 to 0.9 times their measured conductivities, but CuI at 4 times. The force constants were fitted to the forces in 142 randomly displaced supercells, with Born charges found by perturbation theory with r²SCAN.", "By direction, the solution came to 4.45 W/(m K) along a, 3.39 along b and 5.97 along c, and its principal values are 3.39, 4.25 and 6.08. The lowest lies along b. The lowest isn't settled, since much of it is tunnelling between modes, which this method overestimates across weakly bound layers or chains. The middle principal value, 4.25, may be too high, since 100% of it is tunnelling between modes, which this method overestimates across weakly bound chains or molecules.", "The heat capacity is 2.46 MJ/(m³ K). In displacements as large as classical thermal motion's, the cubic forces are 18% of the harmonic ones. The strongest bonds set that figure, which says little of a loosely held atom. Over all the modes, most of which carry little heat, the phonons' widths are on average 53.7% of their frequencies, and would be 7.7% without four-phonon scattering. Four-phonon collisions make 79% of the scattering of those that carry the heat.", "Half of the heat is carried by phonons below 28 cm⁻¹, and nine tenths below 251, in a spectrum that reaches 3202 and whose widest gap runs from 1690 to 3014. Half is carried by free paths of over 0.33 nm, in modes that hold 0.46% of the heat capacity. Half is carried by phonons that are faster than 1.3 km/s, and half by those that live longer than 0.26 ps. These medians follow whichever modes still carry the heat, so more scattering can raise them.", "By frequency, in steps of 100 cm⁻¹ from zero, the shares of the heat are 85, 5, 2, 0, 3 and 0%, with 5% above 600. By branch, counted from the lowest at each wavevector, the first 6 carry 33, 11, 21, 5, 4 and 4%, and the other 96 together 22%.", "These are the 8 modes with the largest shares of the heat on this mesh of 150 wavevectors, each with its number of equivalent wavevectors, its frequency, speed and lifetime, and their joint share: branch 3 at q = (1/3, 0, 0), ×2, 26 cm⁻¹, 4.0 km/s, 0.47 ps, 9.2%; branch 1 at q = (1/3, 1/5, 0), ×4, 16 cm⁻¹, 1.6 km/s, 0.67 ps, 6.7%; branch 3 at q = (1/3, 1/5, 0), ×4, 30 cm⁻¹, 2.1 km/s, 0.37 ps, 6.5%; branch 1 at q = (0, 1/5, 1/5), ×4, 20 cm⁻¹, 1.9 km/s, 0.34 ps, 4.9%; branch 1 at q = (0, 1/5, 0), ×2, 9 cm⁻¹, 0.94 km/s, 2.0 ps, 4.6%; branch 3 at q = (0, 1/5, 0), ×2, 28 cm⁻¹, 2.4 km/s, 0.25 ps, 3.6%; branch 1 at q = (1/3, 0, 1/5), ×2, 14 cm⁻¹, 1.3 km/s, 0.66 ps, 2.5%; branch 1 at q = (1/3, 2/5, −1/5), ×4, 26 cm⁻¹, 1.2 km/s, 0.51 ps, 2.4%. The modes nearest Γ also stand for the longer waves that the mesh misses, so their shares, and those of the lowest frequencies, depend on the mesh. The four-phonon rates are sampled at random, so the lifetime and share of a mode that is scattered mostly that way can be far off.", "It would be 3% higher without four-phonon scattering, the same with one isotope of each element, and the same by relaxation times. Tunnelling between modes gives 100% of it, or 4.6 W/(m K), which is left out of the shares of the heat above. In grains of 100 nm, whose walls scatter every phonon, it is 4.57 W/(m K), or 100% as much. That includes 4.6 W/(m K) of tunnelling, which was calculated again with the walls' scattering added to the modes' widths. Of the heat in those grains, tunnelling aside, half is carried below 28 cm⁻¹ and nine tenths below 251, and the lowest three branches carry 65%. Tunnelling isn't calculated again for the mean values without four-phonon scattering and with one isotope of each element, but is held at 4.6 W/(m K).", "By the fitted force constants, the lowest optical mode at Γ is 35 cm⁻¹, moving the atoms mostly along c, with 61% of its kinetic energy on Br, 23% on C and 11% on O; and the lowest mode of the waves that double the cell, at the zone-boundary point q = (1, 0, 0), is 19 cm⁻¹, moving the atoms mostly along b, with 64% of its kinetic energy on Br and 22% on C. Under 40 cm⁻¹ the fit can be off by tens of cm⁻¹, and can hide a weak instability. A mode can be low because its atoms are heavy, so these shares needn't show which atom is held most loosely.", "At 600 K its phonons are strongly damped. Heat then also shifts their frequencies, which is left out, and can change the value by a third or more. The widths and the four-phonon share may be too high, and the conductivity too low, since the crystal has stiff bonds, with phonons up to 3202 cm⁻¹, and where such bonds swing, as in a molecular ion, this method can overstate four-phonon scattering. Hydrogen's zero-point motion is large, and its effect on the force constants is left out. In our test, r²SCAN gave LiH 1.5 times its measured conductivity, and NaH 3 times a pressed pellet's.", "In its harmonic spectrum, by frozen waves, a mode at Γ or on the zone's boundary is too soft, beside the calculation's noise, to be sure of its frequency or that it's real.", "The remaining notes are on the crystal's structure and ground state.", "Its volume ends 6% smaller than in the measured structure from which it began. The calculation leaves out thermal and zero-point expansion."]}, "run_times": {"this_property": ["Drawing of randomly displaced supercells: 7 s on 4 vCPUs (AMD EPYC).", "r²SCAN+rVV10 single point, 146 runs: from 4 s (102 atoms, 4 k-points) to 46 s (170 atoms, 4 k-points) on 16 vCPUs, summing to 20 min.", "r²SCAN DFPT permittivity and Born charges with their ground state (34 atoms, 24 k-points, further k-points of its own for the field's response): 8 s on 16 vCPUs (AMD EPYC).", "phono3py and FourPhonon, phonon Boltzmann transport with three-phonon scattering and randomly sampled four-phonon processes, after a fit of force constants to given forces (34 atoms, 150 three-phonon q-points): 22 min on 32 vCPUs (Intel Xeon).", "Together these used 17 vCPU-hours."]}}